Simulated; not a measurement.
{"material": "amorphous SiO₂/largely crystalline HfO₂ with an oxide layer of 50% Dy and 50% Ra, at 3.6×10¹⁴ cations/cm²", "family": "thinner and thicker dipole layers between amorphous silica and largely crystalline hafnia", "design": {"dopant": "Ra", "codopant": "Dy", "share": 50, "cations": 4}, "added_cations_1e14_per_cm2": {"Dy": 1.81, "Ra": 1.81}, "method": "Learned potentials made this structure. NEP89 quenched the two films, and PET-MAD relaxed them, and then, with every mass set to 25 u, melted the middle of the stack at 5000 K, held it at 3200 K for 4.5 ps, cooled it to 1400 K in 9 ps and then to 100 K, and relaxed it. r²SCAN in our DFT code at 500 eV (PAW, Γ point, dipole correction) then relaxed it for up to 12 steps, towards 0.12 eV/Å. Atoms tagged 0 stayed where the potentials put them, and those tagged 2 moved as one body. The undoped stacks' and crystalline oxides' values were calculated beforehand in our DFT code, with the same PAW files. A threshold shift is the vacuum step of a blank, which is the same stack with a layer of HfO₂, less this stack's. The learned potential is poor for open 4f shells, so it melted Y in place of Dy, and only the DFT relaxation tells the two apart. There Dy is trivalent, with its 4f electrons held in the core, so their levels are left out of the gap. The blank's layer has as many cations as this one. What HSE06 adds to the blank is taken from a blank with eight. No cell was tested for whether bonds still join the silica to the hafnia.", "check_against_measurements": "At this dose the method failed its check. With La, Al and Y, mean shifts from the blank were 0.165 V off, where predicting no shift gives 0.166, though the three came out in the measured order. From the stack with no layer, which wasn't the check's zero, they were 0.05 V off. The measured values were interpolated or scaled from other doses, and the other elements and quantities are unchecked at this one. Measured with Dy alone, in other stacks: about −0.25 V from a 1 nm cap, of which an unknown share reached the interface (Van Elshocht et al., Journal of Vacuum Science and Technology B 27, 209, 2009). No measured shift was compared for Ra.", "limits": "There is no silicon channel, gate metal or fixed charge, and the layer was put at the interface by hand. The potentials have no explicit long-range electrostatics. PET-MAD's energies favour large dipoles more than r²SCAN's do, so it probably exaggerates differences between layers. The slab's free faces can set its gap. The melt's height is fixed by an assumed volume for each oxide, which the added thickness mostly repeats.", "note": "This is one small glass. Its step scatters from glass to glass by 0.6 to 1.2 V, depending on the layer, so only the mean of many is a prediction. A state's shares are as our DFT code divides it among the atoms, and another division would give other shares.", "caution": "Some of these results are doubtful; see the notes after them.", "zero_of_the_shifts": "The blank only adds HfO₂ to HfO₂, which should shift nothing, yet its vacuum step lies 0.21 ± 0.05 V from that of the stack with no layer, for an unknown cause. So the zero of these shifts is unsure by about that much, and those from the blank were mostly more negative than the measured ones.", "threshold_shift_of_all_cells_V": {"mean": -0.518, "standard_error": 0.079, "cells": 128, "mean_from_the_stack_with_no_layer": -0.305}, "r2SCAN": {"vacuum_step_hafnia_less_silica_eV": -2.338, "slab_gap_eV": 3.458, "highest_filled_state_shares": {"O": 0.94, "Si": 0.06, "Hf": 0.0, "Ra": 0.0, "Dy": 0.0}, "lowest_empty_state_shares": {"O": 0.4, "Si": 0.0, "Hf": 0.6, "Ra": 0.0, "Dy": 0.0}, "threshold_shift_V": 1.379, "largest_force_left_eV_per_angstrom": 0.084, "dopants": {"Dy": {"effective_coordination_number": 4.52, "oxygen_bond_angstrom": 2.224, "share_of_its_oxygens_on_Si": 0.8, "share_of_its_oxygens_on_Hf": 0.2}, "Ra": {"effective_coordination_number": 5.56, "oxygen_bond_angstrom": 2.807, "share_of_its_oxygens_on_Si": 0.5, "share_of_its_oxygens_on_Hf": 0.57}}, "Si_O_Si_bridges": 41, "oxygens_on_one_Si": 14, "O_O_bonds": 0}, "structure_from_the_learned_potentials": {"cell_angstrom": [10.5, 10.5, 28.0], "elements": "O O O Si O O Si Si O O O O O O Si O O Si Si O O O Si O O Si Si Si Si O O O Si Si O O O O O O O O O Si O Si O O O O O O Si Si Si O Si O Si O Si O O Si O Si Si O O O O O O O Hf O O O Hf O O O Hf O O O O Hf Hf Hf O Hf Hf Hf O Hf Hf O Hf O Hf Hf O O O Hf Hf O O O O O Hf O O O Hf O O O Hf Hf O Hf O Hf Hf O O O O O O O O O Hf O O O O O O O Ra O Dy O O O Dy Ra O", "tags": "001010111011001110000110000011110101011110001100110011000111111100001100212122211211121222112121112111212212211112122212222121111112221122221212111111111", "positions_angstrom": [[1.993, 1.491, 8.872], [4.124, 2.274, 7.475], [1.877, 5.897, 9.795], [9.264, 4.665, 5.951], [10.416, 0.708, 11.348], [5.684, 2.677, 5.444], [6.16, 9.567, 8.712], [4.552, 3.22, 11.029], [8.02, 1.058, 10.39], [8.797, 4.752, 7.506], [9.025, 9.176, 10.321], [10.079, 6.627, 10.062], [2.145, 7.383, 7.935], [10.11, 0.345, 8.628], [6.098, 6.445, 9.584], [3.448, 7.785, 14.292], [3.684, 3.342, 9.689], [0.971, 0.713, 7.865], [4.201, 2.12, 5.87], [4.209, 0.537, 5.507], [8.827, 8.846, 5.961], [5.047, 9.774, 12.623], [9.44, 0.257, 10.153], [0.707, 1.694, 6.582], [6.186, 9.282, 5.94], [2.077, 8.446, 6.703], [9.853, 7.606, 6.27], [4.667, 9.713, 6.328], [4.633, 0.074, 11.27], [1.412, 6.14, 13.51], [6.162, 3.133, 10.919], [6.835, 5.121, 8.939], [0.854, 7.152, 8.9], [7.714, 2.544, 10.99], [7.365, 2.613, 7.575], [3.966, 4.702, 11.583], [4.688, 10.034, 7.917], [5.759, 10.286, 10.139], [1.689, 8.763, 12.753], [1.062, 8.44, 10.238], [3.354, 7.315, 11.372], [10.065, 7.369, 7.897], [2.804, 2.816, 5.296], [7.881, 3.848, 8.492], [6.315, 7.938, 8.836], [8.24, 0.051, 15.55], [1.689, 9.894, 7.307], [1.978, 3.761, 7.573], [9.444, 5.631, 14.401], [6.297, 6.744, 11.175], [3.549, 8.567, 6.027], [7.71, 10.076, 7.964], [3.338, 5.865, 10.442], [0.453, 4.964, 14.158], [2.926, 2.761, 8.442], [8.186, 3.61, 5.278], [1.425, 3.113, 6.188], [4.51, 6.09, 9.363], [2.339, 8.632, 11.264], [6.841, 7.26, 14.523], [9.847, 7.935, 10.91], [8.159, 2.664, 12.52], [9.56, 7.762, 12.462], [1.88, 7.62, 13.976], [9.304, 6.249, 5.534], [7.235, 2.443, 5.952], [7.643, 9.903, 6.353], [7.726, 0.898, 5.662], [8.541, 3.425, 9.888], [0.369, 3.602, 13.352], [0.268, 4.088, 5.618], [0.856, 7.983, 5.719], [8.398, 4.779, 22.67], [9.646, 8.482, 19.002], [1.854, 3.026, 22.294], [2.194, 5.007, 18.32], [8.396, 1.28, 22.665], [0.382, 10.027, 20.908], [9.769, 8.276, 21.195], [4.123, 1.259, 19.043], [7.104, 8.258, 18.414], [0.38, 3.028, 20.906], [8.9, 7.617, 14.339], [9.483, 1.25, 18.967], [9.294, 4.684, 19.037], [3.105, 10.034, 20.71], [4.332, 8.32, 19.144], [1.854, 10.027, 22.296], [1.855, 6.526, 22.289], [7.105, 6.527, 22.297], [4.188, 2.607, 16.826], [3.29, 3.203, 18.496], [4.521, 8.279, 21.192], [3.079, 9.789, 18.521], [3.149, 8.279, 22.662], [8.143, 9.989, 18.636], [8.61, 6.637, 18.524], [4.708, 6.762, 16.872], [7.101, 3.026, 22.294], [6.851, 10.327, 16.406], [0.457, 4.536, 17.487], [3.576, 6.53, 18.469], [0.706, 1.278, 22.722], [8.521, 9.63, 14.284], [3.149, 4.776, 22.66], [9.768, 1.277, 21.194], [0.202, 1.381, 16.856], [5.957, 8.281, 22.722], [5.63, 3.026, 20.904], [4.216, 10.191, 16.955], [1.448, 2.622, 17.865], [6.809, 2.835, 17.204], [5.522, 1.239, 17.447], [3.107, 6.529, 20.706], [2.127, 7.957, 17.924], [5.633, 6.529, 20.908], [4.516, 1.276, 21.194], [0.708, 4.78, 22.72], [0.751, 8.12, 15.112], [8.356, 10.027, 20.711], [7.104, 10.027, 22.294], [9.766, 4.778, 21.195], [8.399, 8.277, 22.668], [8.209, 2.829, 18.596], [0.708, 8.274, 22.72], [6.472, 7.488, 16.594], [0.3, 8.426, 17.117], [8.771, 7.823, 16.386], [1.03, 4.685, 15.654], [4.52, 4.753, 19.089], [10.429, 6.47, 17.635], [8.355, 6.527, 20.712], [0.383, 6.526, 20.9], [5.956, 4.777, 22.719], [6.91, 1.042, 18.939], [1.277, 10.282, 17.642], [4.52, 4.777, 21.19], [5.955, 1.276, 22.72], [3.102, 3.023, 20.707], [3.147, 1.279, 22.67], [7.299, 5.835, 17.266], [8.352, 3.031, 20.71], [8.608, 1.548, 15.131], [5.635, 10.028, 20.901], [3.276, 0.284, 14.575], [0.874, 1.142, 15.056], [5.258, 7.59, 12.848], [9.517, 3.098, 17.035], [4.268, 1.678, 11.652], [3.181, 9.929, 10.838], [10.031, 1.657, 13.24], [7.394, 3.932, 14.874], [9.335, 10.23, 16.829]]}, "structure_after_r2SCAN": {"cell_angstrom": [10.5, 10.5, 28.0], "elements": "O O O Si O O Si Si O O O O O O Si O O Si Si O O O Si O O Si Si Si Si O O O Si Si O O O O O O O O O Si O Si O O O O O O Si Si Si O Si O Si O Si O O Si O Si Si O O O O O O O Hf O O O Hf O O O Hf O O O O Hf Hf Hf O Hf Hf Hf O Hf Hf O Hf O Hf Hf O O O Hf Hf O O O O O Hf O O O Hf O O O Hf Hf O Hf O Hf Hf O O O O O O O O O Hf O O O O O O O Ra O Dy O O O Dy Ra O", "tags": "001010111011001110000110000011110101011110001100110011000111111100001100212122211211121222112121112111212212211112122212222121111112221122221212111111111", "positions_angstrom": [[1.993, 1.491, 8.872], [4.124, 2.274, 7.475], [1.928, 5.914, 9.818], [9.264, 4.665, 5.951], [10.532, 0.729, 11.314], [5.684, 2.677, 5.444], [6.181, 9.579, 8.68], [4.615, 3.238, 10.994], [8.098, 1.083, 10.44], [8.797, 4.752, 7.506], [9.086, 9.198, 10.376], [10.13, 6.665, 10.05], [2.145, 7.383, 7.935], [10.11, 0.345, 8.628], [6.131, 6.447, 9.556], [3.737, 7.781, 14.191], [3.709, 3.322, 9.684], [0.971, 0.713, 7.865], [4.201, 2.12, 5.87], [4.209, 0.537, 5.507], [8.827, 8.846, 5.961], [5.186, 9.828, 12.541], [9.501, 0.278, 10.172], [0.707, 1.694, 6.582], [6.186, 9.282, 5.94], [2.077, 8.446, 6.703], [9.853, 7.606, 6.27], [4.667, 9.713, 6.328], [4.737, 0.127, 11.202], [1.696, 6.203, 13.314], [6.225, 3.128, 10.871], [6.848, 5.114, 8.925], [0.854, 7.152, 8.9], [7.797, 2.59, 10.984], [7.365, 2.613, 7.575], [4.038, 4.711, 11.562], [4.688, 10.034, 7.917], [5.86, 10.367, 10.079], [1.945, 8.862, 12.709], [1.14, 8.471, 10.242], [3.493, 7.37, 11.306], [10.065, 7.369, 7.897], [2.804, 2.816, 5.296], [7.881, 3.848, 8.492], [6.316, 7.952, 8.828], [8.69, 0.085, 15.427], [1.689, 9.894, 7.307], [1.978, 3.761, 7.573], [9.832, 5.676, 14.434], [6.378, 6.724, 11.144], [3.549, 8.567, 6.027], [7.71, 10.076, 7.964], [3.398, 5.89, 10.438], [0.78, 5.002, 13.981], [2.926, 2.761, 8.442], [8.186, 3.61, 5.278], [1.425, 3.113, 6.188], [4.552, 6.073, 9.333], [2.488, 8.683, 11.188], [7.209, 7.396, 14.476], [9.995, 7.989, 10.896], [8.287, 2.783, 12.484], [9.837, 7.747, 12.446], [2.182, 7.654, 13.839], [9.304, 6.249, 5.534], [7.235, 2.443, 5.952], [7.643, 9.903, 6.353], [7.726, 0.898, 5.662], [8.603, 3.443, 9.855], [0.585, 3.715, 13.088], [0.268, 4.088, 5.618], [0.856, 7.983, 5.719], [8.975, 4.798, 22.458], [10.21, 8.517, 18.818], [2.431, 3.045, 22.082], [2.746, 5.032, 18.008], [8.972, 1.299, 22.453], [0.959, 10.046, 20.696], [10.346, 8.296, 20.983], [4.698, 1.284, 18.838], [7.618, 8.259, 18.407], [0.957, 3.048, 20.694], [9.272, 7.638, 14.318], [10.056, 1.266, 18.785], [9.84, 4.707, 18.821], [3.682, 10.053, 20.498], [4.904, 8.332, 18.926], [2.431, 10.046, 22.084], [2.432, 6.545, 22.077], [7.682, 6.546, 22.085], [4.69, 2.582, 16.593], [3.837, 3.239, 18.266], [5.097, 8.298, 20.98], [3.655, 9.797, 18.306], [3.726, 8.298, 22.45], [8.664, 9.976, 18.428], [9.115, 6.662, 18.296], [5.159, 6.803, 16.662], [7.678, 3.046, 22.082], [7.391, 10.184, 16.386], [0.971, 4.564, 17.227], [4.08, 6.544, 18.272], [1.282, 1.297, 22.51], [9.041, 9.664, 14.187], [3.726, 4.796, 22.448], [10.345, 1.296, 20.982], [0.737, 1.418, 16.769], [6.534, 8.3, 22.51], [6.207, 3.045, 20.692], [4.793, 10.169, 16.757], [1.977, 2.681, 17.732], [7.262, 2.926, 17.134], [6.067, 1.257, 17.268], [3.684, 6.548, 20.494], [2.637, 7.991, 17.814], [6.21, 6.548, 20.696], [5.093, 1.296, 20.982], [1.284, 4.799, 22.508], [1.098, 8.126, 15.005], [8.933, 10.047, 20.499], [7.68, 10.046, 22.082], [10.343, 4.797, 20.983], [8.976, 8.296, 22.456], [8.754, 2.854, 18.4], [1.284, 8.294, 22.508], [6.886, 7.654, 16.543], [0.826, 8.466, 16.993], [9.206, 7.916, 16.38], [1.53, 4.636, 15.388], [5.057, 4.78, 18.883], [10.956, 6.488, 17.403], [8.932, 6.546, 20.5], [0.96, 6.546, 20.688], [6.533, 4.796, 22.507], [7.475, 1.056, 18.751], [1.904, 10.31, 17.348], [5.096, 4.796, 20.978], [6.531, 1.296, 22.508], [3.678, 3.042, 20.495], [3.724, 1.298, 22.458], [7.726, 5.937, 17.114], [8.929, 3.05, 20.498], [8.694, 1.597, 14.964], [6.212, 10.047, 20.689], [3.52, 0.375, 14.453], [1.126, 1.291, 14.896], [5.511, 7.695, 12.826], [10.019, 3.1, 16.825], [4.35, 1.704, 11.657], [3.312, 9.971, 10.718], [10.192, 1.785, 13.148], [7.605, 4.098, 14.791], [9.856, 10.322, 16.649]]}, "notes_on_the_results": {"known_limit": "Where our DFT code holds a lanthanide's 4f shell in the core, it uses pslibrary's PAW files with an added f projector. That projector was set by agreement with VASP, so a repeat in VASP isn't wholly independent. "}, "run_times": ["melt and quench of 2 cells with the learned potential PET-MAD, 64 runs (153 atoms): 2,595 to 5,361 s each on 4 vCPUs (AMD EPYC, Intel Xeon).", "r²SCAN relaxation in our DFT code, 128 runs (153 atoms): 208 to 2,687 s each on 16 vCPUs (AMD EPYC, Intel Xeon).", "HSE06 single point in our DFT code, 4 runs (153 atoms): 413 to 945 s each on 16 vCPUs (AMD EPYC, Intel Xeon)."]}